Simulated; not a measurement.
{"series": "Core levels after adsorption of water and the alcohols, ROH, on bare Pt(111)", "what_changes": "the group R", "about": "These values are gathered from the members' own records, and the series may have further members that aren't given here. A pair of members is compared in the methods that have both. The methods disagree on it if two put it in opposite orders, each by more than any stated margin, and it's otherwise too close to tell if one is within that margin. Signs are counted likewise. A percentage is null where the mean size is within the margin. Agreement between methods doesn't show that they're right.", "quantities": [{"quantity": "O 1s binding energy from the Fermi level, in eV", "methods_and_checks": ["Plane-wave PAW DFT in VASP 6.6.1, as the difference of total energies with and without a core hole, corrected on a surface for the hole's periodic images. Each functional takes the same structure, which r²SCAN+rVV10 in our DFT code relaxed, mostly from a learned potential's proposal. Each element's binding energies are tied to one measured line, so the functionals' agreement on their size shows little, and it's their changes between members that test them. The runs have a frozen core, and on our test molecules r²SCAN's 2p shifts of Al, Si, P and S were on average 6 to 7% larger than all-electron PySCF's, by up to 0.6 eV, and some metals' were off by as large a share or more. A small shift whose initial- and final-state parts nearly cancel can be off by a larger one. A member with unlike atoms of an element gives the sort that its note names. Unless the quantity names an element, that atom can be of another element from one member to the next, as the one that binds comes first. Outside metals each face has its own zero, its vacuum level, so a change of binding energy between faces includes that of their potentials, and spectra wouldn't show it as it stands. Members can differ in their site and coverage, and their own records have the known errors."], "members": [{"member": "MeOH", "note": "1s of O in MeOH, bonded to H and C, and to Pt of the surface", "r²SCAN": 532.52, "RPBE": 532.55, "PBEsol": 532.53}, {"member": "EtOH", "note": "1s of O in EtOH, bonded to H and C, and to Pt of the surface", "r²SCAN": 532.23, "RPBE": 532.26, "PBEsol": 532.25}, {"member": "iPrOH", "note": "1s of O in iPrOH, bonded to H and C, and to Pt of the surface", "r²SCAN": 532.11, "RPBE": 532.16, "PBEsol": 532.15}], "agreement": {"margin": 0.1, "all methods": {"on_each_member's_sign": {"agree": 3, "disagree": 0}, "on_each_pair's_order": {"agree": 2, "disagree": 0, "too_close_to_tell": 1}}, "RPBE against r²SCAN": {"on_each_member's_sign": {"agree": 3, "disagree": 0}, "on_each_pair's_order": {"agree": 2, "disagree": 0, "too_close_to_tell": 1}, "mean_difference": 0.0367, "mean_absolute_difference_as_percent_of_the_mean_size": 0.0, "mean_absolute_difference_in_changes_between_members_as_percent_of_their_mean_size": 4.9}, "PBEsol against r²SCAN": {"on_each_member's_sign": {"agree": 3, "disagree": 0}, "on_each_pair's_order": {"agree": 2, "disagree": 0, "too_close_to_tell": 1}, "mean_difference": 0.0233, "mean_absolute_difference_as_percent_of_the_mean_size": 0.0, "mean_absolute_difference_in_changes_between_members_as_percent_of_their_mean_size": 7.3}}}, {"quantity": "shift of the named atom's line from the free molecule's, in eV", "methods_and_checks": ["Plane-wave PAW DFT in VASP 6.6.1, as the difference of total energies with and without a core hole, corrected on a surface for the hole's periodic images. Each functional takes the same structure, which r²SCAN+rVV10 in our DFT code relaxed, mostly from a learned potential's proposal. Each element's binding energies are tied to one measured line, so the functionals' agreement on their size shows little, and it's their changes between members that test them. The runs have a frozen core, and on our test molecules r²SCAN's 2p shifts of Al, Si, P and S were on average 6 to 7% larger than all-electron PySCF's, by up to 0.6 eV, and some metals' were off by as large a share or more. A small shift whose initial- and final-state parts nearly cancel can be off by a larger one. A member with unlike atoms of an element gives the sort that its note names. Unless the quantity names an element, that atom can be of another element from one member to the next, as the one that binds comes first. Outside metals each face has its own zero, its vacuum level, so a change of binding energy between faces includes that of their potentials, and spectra wouldn't show it as it stands. Members can differ in their site and coverage, and their own records have the known errors."], "members": [{"member": "MeOH", "note": "1s of O in MeOH, bonded to H and C, and to Pt of the surface; counted from free MeOH's O bonded to H and C", "r²SCAN": -0.8, "RPBE": -1.0, "PBEsol": -0.81}, {"member": "EtOH", "note": "1s of O in EtOH, bonded to H and C, and to Pt of the surface; counted from free EtOH's O bonded to H and C", "r²SCAN": -0.75, "RPBE": -0.94, "PBEsol": -0.75}, {"member": "iPrOH", "note": "1s of O in iPrOH, bonded to H and C, and to Pt of the surface; counted from free iPrOH's O bonded to H and C", "r²SCAN": -0.6, "RPBE": -0.77, "PBEsol": -0.57}], "agreement": {"margin": 0.1, "all methods": {"on_each_member's_sign": {"agree": 3, "disagree": 0}, "on_each_pair's_order": {"agree": 2, "disagree": 0, "too_close_to_tell": 1}}, "RPBE against r²SCAN": {"on_each_member's_sign": {"agree": 3, "disagree": 0}, "on_each_pair's_order": {"agree": 2, "disagree": 0, "too_close_to_tell": 1}, "mean_difference": -0.187, "mean_absolute_difference_as_percent_of_the_mean_size": 26.0, "mean_absolute_difference_in_changes_between_members_as_percent_of_their_mean_size": 15.0}, "PBEsol against r²SCAN": {"on_each_member's_sign": {"agree": 3, "disagree": 0}, "on_each_pair's_order": {"agree": 2, "disagree": 0, "too_close_to_tell": 1}, "mean_difference": 0.00667, "mean_absolute_difference_as_percent_of_the_mean_size": 1.9, "mean_absolute_difference_in_changes_between_members_as_percent_of_their_mean_size": 20.0}}}, {"quantity": "C 1s binding energy from the Fermi level, in eV", "methods_and_checks": ["Plane-wave PAW DFT in VASP 6.6.1, as the difference of total energies with and without a core hole, corrected on a surface for the hole's periodic images. Each functional takes the same structure, which r²SCAN+rVV10 in our DFT code relaxed, mostly from a learned potential's proposal. Each element's binding energies are tied to one measured line, so the functionals' agreement on their size shows little, and it's their changes between members that test them. The runs have a frozen core, and on our test molecules r²SCAN's 2p shifts of Al, Si, P and S were on average 6 to 7% larger than all-electron PySCF's, by up to 0.6 eV, and some metals' were off by as large a share or more. A small shift whose initial- and final-state parts nearly cancel can be off by a larger one. A member with unlike atoms of an element gives the sort that its note names. Unless the quantity names an element, that atom can be of another element from one member to the next, as the one that binds comes first. Outside metals each face has its own zero, its vacuum level, so a change of binding energy between faces includes that of their potentials, and spectra wouldn't show it as it stands. Members can differ in their site and coverage, and their own records have the known errors."], "members": [{"member": "MeOH", "note": "1s of C in MeOH, bonded to 3 H and O", "r²SCAN": 285.73, "RPBE": 285.73, "PBEsol": 285.59}, {"member": "EtOH", "note": "1s of C in EtOH, bonded to 2 H, O and C", "r²SCAN": 285.73, "RPBE": 285.73, "PBEsol": 285.64}, {"member": "iPrOH", "note": "1s of C in iPrOH, bonded to H, O and 2 C", "r²SCAN": 285.69, "RPBE": 285.7, "PBEsol": 285.67}], "agreement": {"margin": 0.1, "all methods": {"on_each_member's_sign": {"agree": 3, "disagree": 0}, "on_each_pair's_order": {"agree": 0, "disagree": 0, "too_close_to_tell": 3}}, "RPBE against r²SCAN": {"on_each_member's_sign": {"agree": 3, "disagree": 0}, "on_each_pair's_order": {"agree": 0, "disagree": 0, "too_close_to_tell": 3}, "mean_difference": 0.00333, "mean_absolute_difference_as_percent_of_the_mean_size": 0.0, "mean_absolute_difference_in_changes_between_members_as_percent_of_their_mean_size": null}, "PBEsol against r²SCAN": {"on_each_member's_sign": {"agree": 3, "disagree": 0}, "on_each_pair's_order": {"agree": 0, "disagree": 0, "too_close_to_tell": 3}, "mean_difference": -0.0833, "mean_absolute_difference_as_percent_of_the_mean_size": 0.0, "mean_absolute_difference_in_changes_between_members_as_percent_of_their_mean_size": null}}}, {"quantity": "shift from the substrate's own line, of a surface atom that the species has changed, in eV", "methods_and_checks": ["Plane-wave PAW DFT in VASP 6.6.1, as the difference of total energies with and without a core hole, corrected on a surface for the hole's periodic images. Each functional takes the same structure, which r²SCAN+rVV10 in our DFT code relaxed, mostly from a learned potential's proposal. Each element's binding energies are tied to one measured line, so the functionals' agreement on their size shows little, and it's their changes between members that test them. The runs have a frozen core, and on our test molecules r²SCAN's 2p shifts of Al, Si, P and S were on average 6 to 7% larger than all-electron PySCF's, by up to 0.6 eV, and some metals' were off by as large a share or more. A small shift whose initial- and final-state parts nearly cancel can be off by a larger one. A member with unlike atoms of an element gives the sort that its note names. Unless the quantity names an element, that atom can be of another element from one member to the next, as the one that binds comes first. Outside metals each face has its own zero, its vacuum level, so a change of binding energy between faces includes that of their potentials, and spectra wouldn't show it as it stands. Members can differ in their site and coverage, and their own records have the known errors."], "members": [{"member": "MeOH", "note": "4f7/2 of surface Pt bonded to 9 Pt, and to O of the species", "r²SCAN": -0.08, "RPBE": -0.12, "PBEsol": -0.1}, {"member": "EtOH", "note": "4f7/2 of surface Pt bonded to 9 Pt, and to O of the species", "r²SCAN": -0.11, "RPBE": -0.14, "PBEsol": -0.13}, {"member": "iPrOH", "note": "4f7/2 of surface Pt bonded to 9 Pt, and to O of the species", "r²SCAN": -0.08, "RPBE": -0.12, "PBEsol": -0.1}], "agreement": {"margin": 0.1, "all methods": {"on_each_member's_sign": {"agree": 1, "disagree": 0, "too_close_to_tell": 2}, "on_each_pair's_order": {"agree": 0, "disagree": 0, "too_close_to_tell": 3}}, "RPBE against r²SCAN": {"on_each_member's_sign": {"agree": 1, "disagree": 0, "too_close_to_tell": 2}, "on_each_pair's_order": {"agree": 0, "disagree": 0, "too_close_to_tell": 3}, "mean_difference": -0.0367, "mean_absolute_difference_as_percent_of_the_mean_size": null, "mean_absolute_difference_in_changes_between_members_as_percent_of_their_mean_size": null}, "PBEsol against r²SCAN": {"on_each_member's_sign": {"agree": 1, "disagree": 0, "too_close_to_tell": 2}, "on_each_pair's_order": {"agree": 0, "disagree": 0, "too_close_to_tell": 3}, "mean_difference": -0.02, "mean_absolute_difference_as_percent_of_the_mean_size": null, "mean_absolute_difference_in_changes_between_members_as_percent_of_their_mean_size": null}}}]}